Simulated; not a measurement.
{"formula": "Au6SnGe2", "space_group": "C2/m", "property": "band gap", "method": {"name": "HSE06, without phonons or spin–orbit coupling", "program": "dft", "known_error": "In our tests HSE06 closed several narrow gaps, of up to 0.3 eV, and an optical one of 0.75 eV. A zero can also be false where the real crystal has a lower symmetry."}, "structure": {"cell": {"a": 11.683, "b": 3.796, "c": 8.24, "beta": 102.06}, "sites": [["Au", "4i", 0.0158, 0, 0.6708], ["Au", "4i", 0.3035, 0, 0.3022], ["Au", "4i", 0.3202, 0, 0.9404], ["Sn", "2a", 0, 0, 0], ["Ge", "4i", 0.3583, 0, 0.6251]], "relaxed_in": "r²SCAN", "starting_structure": "a calculated one from the Alexandria database"}, "values": {"band_gap_eV": 0.0, "band_gap_with_spin_orbit_eV": null}, "ground_state": {"method": "r²SCAN", "program": "dft", "energy_above_hull_meV_per_atom": 78, "band_gap_eV": 0.0, "band_gap_with_spin_orbit_eV": 0.0, "magnetic_order": "none"}, "notes_on_the_results": {"notes": ["HSE06 with spin–orbit coupling wasn't run, since so plain a metal would have no gap with it either."]}, "run_times": {"this_property": ["HSE06 single point with band energies (9 atoms, 108 k-points, bands at 10 k-points): 41 s on 16 vCPUs (Intel Xeon)."]}}